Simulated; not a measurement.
{"formula": "LaCo2GeSi", "space_group": "I4mm", "property": "magnetic ground state among collinear orders", "method": {"name": "r²SCAN", "program": "dft", "known_error": "On metals of V to Ni other than oxides and halides in our tests, it told rightly whether a magnet has a net moment or is an antiferromagnet in 82 of 96, made strong magnets' net moments 14% too large on average, and gave moments to 13 of 22 that have no magnetic order. Its competing phases and elements may have used any of our builds. Put on one zero, their energies agreed within 0.13 meV per atom in nine of ten, but about one magnetic run in fifty ended in another state."}, "notes": ["The moments are spins alone, and a site's is that within a sphere whose radius is about 0.4 of its atom's shortest bond.", "r²SCAN puts the magnetic metals Cr, Fe and Co too low in energy beside many of their compounds, so one that has been made can seem unstable, most of all where that element is among its competing phases.", "Plain r²SCAN's moments in the antiferromagnetic metals that we tested were about right where the measured ones are large, but 1 to 2 μB too high where those are about 2 μB or less. Plain r²SCAN also gives moments, small or large, to many metals that have no magnetic order."], "caution": "Some of these results are doubtful; see the notes after them.", "values": {"magnetic_order": "antiferromagnetic", "kind_of_order_is_decided_in_this_method": true, "net_moment_μB_per_formula_unit": 0.0, "site_moments_μB": {"Co": [0.92, -0.92]}, "list_of_orders": [{"order": "the ground state's order (spins opposed in half of the Co–Co pairs at 2.90 Å, all at 4.10 Å and none at 4.99 Å)", "energy_meV_per_magnetic_atom": -0.9}, {"order": "parallel spins", "energy_meV_per_magnetic_atom": 0}, {"order": "spins opposed in half of the Co–Co pairs at 2.90 Å, all at 4.10 Å and all at 4.99 Å", "energy_meV_per_magnetic_atom": 0.4}, {"order": "spins opposed in none of the Co–Co pairs at 2.90 Å, none at 4.10 Å and all at 4.99 Å (0.7 μB on Co)", "energy_meV_per_magnetic_atom": 2.1}, {"order": "spins opposed in all of the Co–Co pairs at 2.90 Å, none at 4.10 Å and none at 4.99 Å", "energy_meV_per_magnetic_atom": 53}]}, "structure": {"cell": {"a": 4.069, "c": 10.12}, "sites": [["La", "2a", 0, 0, 0], ["Co", "4b", 0, 0.5, 0.2443], ["Ge", "2a", 0, 0, 0.362], ["Si", "2a", 0, 0, 0.6424]], "relaxed_in": "r²SCAN", "starting_structure": "a calculated one from the Open Quantum Materials Database"}, "ground_state": {"method": "r²SCAN", "program": "dft", "energy_above_hull_meV_per_atom": 1}, "notes_on_the_results": {"notes": ["By their coarse meshes of k-points, the list's energies can be several meV off.", "Spins are opposed in half of the Co–Co pairs at 2.88 Å and in all at 4.07 Å. The spins form alternating (110) layers, 2.9 Å apart.", "This is the lowest state found from ten collinear starts. The list's distances and energies, per Co, are from rougher runs with fewer k-points, on the structure relaxed from parallel spins. With the two compared states relaxed and with the full k-points, this state lies 15.8 meV per Co below parallel spins. The list leaves out further states, from +23 up.", "In its magnetic order, a distortion strains the crystal by up to 1.2%, which is averaged out in the structure that is given."]}}